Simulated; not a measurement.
{"material": "amorphous Bi₆₇Si₂₀Al₁₃ oxide", "family": "optical oxide films and glasses", "design": {"base": "Bi", "second": "Si", "second_percent": 20, "third": "Al", "third_percent": 13, "fourth": null, "fourth_percent": 0}, "nominal_atomic_percent": {"Al": 5.0, "Bi": 25.77, "O": 61.54, "Si": 7.69}, "method": "One cell of this glass, which learned potentials quenched from the melt and DFT then relaxed. One cell's values scatter about the glass's. Springs kept the hot anions from pairing. So fast a quench leaves more disorder than a real glass has, and the composition may really crystallise or unmix. VASP then calculated the cells in r²SCAN+rVV10 at one k-point, without spin. A cell counts as relaxed if no force is over 0.15 eV/Å. A learned potential proposes how the ions follow a strain or a field, and directions in which it slides are pinned. That can leave one cell's modulus a fifth too high. The moduli are Voigt's averages, an upper bound. Neighbours are counted within 1.32 times the cation's usual distance to its three nearest anions, and their means are over the cations. The mean bond length averages each kind of bond's median. The formation energy is from the elements' crystals and molecules, whose runs had their own cutoff and k-meshes, with no correction. The electrons' responses are plain r²SCAN's. The spectrum is of independent electrons on a finer mesh, with the empty bands raised by HSE06's shift. Tauc's line is fitted where α is 30,000 to 200,000 per cm, and no gap is given where it ends well below the cells' lowest transitions. The index is at 633 nm, from ε∞ in a finite field, with that spectrum's dispersion.", "check_against_measurements": {"summary": "Against measurements on dense films and bulk glasses of oxides and oxynitrides, this method's mean error, and its root-mean-square error in a change, were: density 1% low and 5% (45 cases); Young's modulus 18% low and 21% (29 cases); index 1% high and 3% (34 cases); dielectric constant κ 3% low and 37% (76 cases); Tauc gap 13% low and 23% (31 cases, and 1 with no value). Over amorphous materials of all sorts, they were 1% high and 2% for 50 bond lengths, and 1% high and 13% for 53 coordination numbers. No formation energy or thermal conductivity was compared.", "properties": {"density": {"bar": "met", "least_change_taken_as_resolved": "12%"}, "Young's modulus": {"bar": "missed, with an error in a change of 21% (23% among films), against a bar of 11% and 64% for predicting no change", "least_change_taken_as_resolved": "26%"}, "refractive index": {"bar": "missed, with an error in a change of 4.1% among films, against a bar of 3.5% and 19% for predicting no change", "least_change_taken_as_resolved": "7%"}, "dielectric constant κ": {"bar": "missed, with an error in a change of 37% (45% among films), against a bar of 15% and 90% for predicting no change", "least_change_taken_as_resolved": "57%"}, "Tauc gap": {"bar": "missed, with an error in a change of 23%, against a bar of 9% and 39% for predicting no change", "least_change_taken_as_resolved": "26%"}, "mean bond length": {"bar": "missed, with an error in a change of 2.7% among films, against a bar of 2% and 22% for predicting no change", "least_change_taken_as_resolved": "4%"}, "mean coordination number": {"bar": "missed, with an error in a change of 13% (15% among films), against a bar of 10% and 69% for predicting no change", "least_change_taken_as_resolved": "17%"}}}, "atoms_in_the_cell": {"Al": 5, "Bi": 25, "O": 61, "Si": 8}, "density_g_per_cm3": 7.054, "youngs_modulus_gpa": 53.811, "mean_coordination": 4.868, "mean_bond_length_angstrom": 2.101, "formation_energy_ev_per_atom": -1.959, "bulk_modulus_gpa": 43.583, "shear_modulus_gpa": 20.789, "hse06_gap_between_levels_at_gamma_ev": 3.581, "failures": ["It gave no response to a field. The electrons didn't reach self-consistency."], "structure_from_the_learned_potential": {"cubic_cell_side_angstrom": 11.618, "positions_angstrom": {"Al": [[4.622, 6.971, 11.189], [6.187, 5.43, 9.013], [7.415, 8.477, 0.756], [6.897, 1.044, 10.76], [0.265, 8.996, 2.262]], "Bi": [[4.166, 3.029, 11.454], [9.676, 8.057, 9.959], [7.259, 10.672, 7.545], [10.581, 5.801, 0.915], [2.844, 4.937, 6.525], [6.326, 10.943, 4.355], [9.674, 0.836, 9.69], [10.375, 2.662, 6.941], [3.433, 0.419, 6.203], [1.738, 7.796, 10.048], [2.78, 11.168, 2.752], [6.696, 2.651, 6.934], [8.953, 7.598, 3.733], [8.848, 3.274, 3.765], [3.57, 11.086, 10.48], [11.184, 5.971, 6.54], [2.183, 6.038, 1.985], [5.223, 7.537, 3.126], [7.133, 5.93, 5.837], [2.427, 8.553, 5.436], [6.813, 5.372, 0.701], [10.205, 0.033, 4.85], [11.558, 2.483, 1.365], [9.26, 11.217, 1.526], [0.825, 4.387, 9.567]], "O": [[9.518, 0.69, 6.912], [10.243, 9.56, 2.587], [5.815, 4.359, 7.681], [5.914, 2.436, 10.532], [0.998, 2.07, 8.748], [5.497, 0.636, 5.913], [2.859, 7.063, 0.149], [8.62, 5.443, 4.217], [10.351, 3.952, 2.32], [2.084, 4.081, 4.733], [3.239, 7.399, 3.906], [0.768, 9.502, 0.658], [5.636, 0.302, 2.615], [7.007, 7.818, 4.61], [6.764, 9.712, 1.844], [7.846, 5.222, 9.568], [1.696, 2.673, 2.489], [3.061, 3.326, 9.619], [10.852, 11.581, 0.017], [11.023, 9.644, 9.896], [6.263, 7.673, 11.389], [1.381, 9.703, 3.421], [0.427, 7.22, 2.3], [8.508, 3.628, 6.277], [10.525, 1.005, 2.558], [5.22, 5.391, 10.498], [3.892, 10.438, 4.419], [5.402, 5.602, 4.128], [4.133, 7.923, 9.676], [11.432, 6.924, 10.778], [4.921, 6.158, 1.363], [9.513, 9.489, 5.546], [0.953, 4.426, 7.337], [0.823, 4.843, 0.762], [9.881, 4.298, 11.047], [6.192, 3.306, 4.922], [3.971, 8.048, 6.949], [7.806, 7.149, 1.896], [5.613, 9.648, 8.334], [3.385, 1.109, 0.126], [8.519, 1.274, 11.403], [3.496, 0.759, 8.782], [8.903, 7.113, 6.438], [1.525, 6.636, 5.935], [4.09, 3.404, 3.202], [3.119, 2.495, 7.055], [10.527, 2.367, 4.847], [6.513, 3.919, 2.336], [2.805, 1.417, 4.43], [6.025, 11.408, 11.589], [8.255, 0.341, 4.128], [10.35, 5.079, 8.582], [7.547, 0.262, 9.239], [2.023, 6.045, 9.023], [6.083, 6.989, 8.172], [8.83, 9.114, 11.599], [11.035, 7.994, 7.397], [8.802, 9.288, 8.089], [1.484, 11.078, 10.301], [8.988, 2.843, 9.016], [4.17, 10.077, 1.357]], "Si": [[2.628, 2.909, 3.777], [9.583, 8.542, 6.839], [9.216, 4.381, 9.569], [5.626, 10.811, 1.406], [0.242, 10.425, 11.063], [2.602, 2.119, 8.585], [5.529, 4.03, 3.625], [4.938, 8.147, 8.25]]}}, "structure_relaxed_by_dft": {"cubic_cell_side_angstrom": 11.559, "positions_angstrom": {"Al": [[4.585, 6.948, 11.142], [6.105, 5.409, 8.954], [7.394, 8.443, 0.758], [6.892, 1.085, 10.703], [0.251, 8.933, 2.285]], "Bi": [[4.103, 3.031, 11.422], [9.634, 7.994, 9.897], [7.28, 10.663, 7.468], [10.537, 5.776, 0.961], [2.812, 4.898, 6.48], [6.271, 10.849, 4.331], [9.677, 0.817, 9.62], [10.377, 2.658, 6.932], [3.412, 0.405, 6.216], [1.741, 7.79, 9.983], [2.767, 11.148, 2.713], [6.701, 2.623, 6.932], [8.935, 7.609, 3.754], [8.77, 3.259, 3.77], [3.648, 10.988, 10.416], [11.092, 5.924, 6.476], [2.216, 5.988, 2.012], [5.216, 7.51, 3.097], [7.086, 5.882, 5.818], [2.381, 8.543, 5.382], [6.803, 5.347, 0.665], [10.205, 0.061, 4.789], [11.484, 2.46, 1.306], [9.187, 11.173, 1.518], [0.796, 4.45, 9.578]], "O": [[9.442, 0.684, 6.889], [10.146, 9.46, 2.584], [5.743, 4.337, 7.62], [5.889, 2.474, 10.497], [0.86, 1.965, 8.699], [5.504, 0.614, 5.95], [2.843, 7.055, 0.169], [8.569, 5.417, 4.197], [10.285, 3.927, 2.303], [2.05, 4.051, 4.653], [3.189, 7.38, 3.825], [0.749, 9.414, 0.68], [5.546, 0.309, 2.6], [6.965, 7.835, 4.607], [6.735, 9.671, 1.858], [7.757, 5.19, 9.519], [1.728, 2.599, 2.403], [2.917, 3.258, 9.603], [10.837, 11.538, 0.019], [11.0, 9.583, 9.844], [6.237, 7.634, 11.339], [1.327, 9.7, 3.442], [0.427, 7.156, 2.344], [8.484, 3.651, 6.255], [10.537, 0.953, 2.554], [5.146, 5.368, 10.436], [3.902, 10.342, 4.376], [5.371, 5.567, 4.111], [4.122, 7.939, 9.644], [11.409, 6.83, 10.691], [4.893, 6.11, 1.358], [9.472, 9.439, 5.525], [0.913, 4.396, 7.311], [0.832, 4.781, 0.746], [9.798, 4.307, 11.002], [6.19, 3.271, 4.893], [3.929, 8.086, 6.917], [7.777, 7.114, 1.891], [5.603, 9.656, 8.292], [3.416, 1.071, 0.158], [8.513, 1.282, 11.366], [3.433, 0.74, 8.707], [8.858, 7.078, 6.429], [1.507, 6.597, 5.872], [4.087, 3.365, 3.161], [2.982, 2.474, 7.015], [10.497, 2.343, 4.825], [6.523, 3.889, 2.323], [2.802, 1.378, 4.384], [6.041, 11.364, 11.525], [8.24, 0.286, 4.01], [10.259, 5.101, 8.533], [7.511, 0.312, 9.178], [2.084, 6.015, 8.968], [6.032, 6.97, 8.115], [8.792, 9.101, 11.533], [11.001, 7.941, 7.388], [8.793, 9.248, 8.089], [1.547, 10.957, 10.277], [8.953, 2.832, 8.964], [4.154, 10.01, 1.286]], "Si": [[2.615, 2.869, 3.72], [9.553, 8.501, 6.826], [9.147, 4.376, 9.517], [5.596, 10.766, 1.387], [0.269, 10.361, 11.026], [2.466, 2.064, 8.549], [5.519, 3.998, 3.6], [4.918, 8.161, 8.204]]}}, "run_times": ["melt and quench on the learned potential PET-MAD-S 1.6 (with VASP's single points, to correct its pressure), 6 runs (96 to 104 atoms): 6,517 to 7,148 s each on 4 vCPUs (AMD EPYC).", "r²SCAN+rVV10 relaxation in VASP, 6 runs (96 to 104 atoms): 402 to 1,143 s each on 16 vCPUs (AMD EPYC, Intel Xeon).", "r²SCAN response to a field in VASP, with no result: 6,671 s on 16 vCPUs (AMD EPYC).", "r²SCAN+rVV10 elastic constants in VASP, 6 runs (96 to 104 atoms): 697 to 2,567 s each on 16 vCPUs (AMD EPYC, Intel Xeon).", "HSE06 levels in VASP, 4 runs (96 to 104 atoms): 224 to 254 s each on 16 vCPUs (AMD EPYC, Intel Xeon).", "r²SCAN optical spectrum in VASP, 4 runs (96 to 104 atoms): 528 to 827 s each on 16 vCPUs (AMD EPYC, Intel Xeon).", "r²SCAN response to a field in VASP, 3 runs (96 to 104 atoms): 3,865 to 5,788 s each on 16 vCPUs (AMD EPYC, Intel Xeon).", "a step, with no result, 3 runs: 3,657 to 4,752 s each on 16 vCPUs (AMD EPYC).", "r²SCAN+rVV10 force constants in VASP (99 atoms): 767 s on 16 vCPUs (AMD EPYC)."]}